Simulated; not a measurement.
{"material": "ZrO2 with Sr on 3.12% of the cation sites and compensating vacancies on 1.56% of the O sites, as a (001) film at -1% biaxial strain", "wanted": "its permittivity, stiffness and piezoelectric constants", "series": ["Fluorite oxides with 1 Sr on cation sites and 1 anion vacancy, in a cell of 32 formula units, as a (001) film at -1% strain: the host changes", "ZrO2 with 1 Sr on cation sites and 1 anion vacancy, in a cell of 32 formula units, as a (001) film: the strain changes", "ZrO2 with 1 X on cation sites and 1 anion vacancy, in a cell of 32 formula units, as a (001) film at -1% strain: the element X changes"], "method": "Plane-wave PAW DFT in our DFT code, at 0 K, in a neutral periodic cell of 32 formula units, Zr31SrO63, with a smooth cutoff centred at 570 eV (510 in HSE06). Structures were searched with the learned potential PET-MAD, and relaxed on the forces of r²SCAN+rVV10. The cations are in one fixed quasi-random arrangement. Vacancies and guest anions are on the lowest sites that a search of each stress-free phase found. The search for the tetragonal phase leans against forms in which Hf and Zr lose their eighth bond, so such a form can lie lower. The film is a bulk cell with no surfaces, whose plane is held at this strain from the same composition's stress-free polar phase (positive is tensile). It can stretch and shear out of that plane. The other phases are clamped to that plane, each in the lowest of the orientations that fit it best. One that wasn't found may last in an orientation that fits less well. Values in r²SCAN, PBEsol and LDA are each relaxed again in that functional, on its own lattice. Gaps are between the last filled and the first empty level on four k-points that include Γ, after a search for lower electronic states, and HSE06's are on the r²SCAN+rVV10 structures. Optical permittivities and Born charges are by perturbation theory, on k-points that our DFT code refines. The ions' harmonic response, the stiffness and the Berry phases are by finite differences on the k-point (¼, ¼, ¼).", "definitions": "Permittivities are relative and at fixed strain, stiffnesses are at fixed field, and piezoelectric constants are the proper ones. All are those of one domain, with no part from moving walls, hopping defects or a change of phase. Axes 1, 2 and 3 are x, y and z, which lie along or near each cell's a, b and c. In the polar phase a is the long axis, and c points along the polarisation as counted from the fluorite structure. The tetragonal phase has a cell like the fluorite's, and its fourfold axis is that of its largest shift, which is usually a. d33f is along the normal of the film, with the plane across it clamped. A mean is a third of the trace. Stiffnesses are the slopes of the stress in the strained state, and C13 is that of σ3. The effective polar frequency is that at which one vibration with all the Born charges' strength would give the ions' part of the permittivity. The shifts are means along axis 3, for a field or a strain along it, and linearity is tested only there. Coordinations are Hoppe's effective ones.", "known_errors": ["Mean errors of r²SCAN+rVV10 against measurements at room temperature, with marks that were set beforehand: monoclinic and polar fluorites' static permittivity, 17% on 4 values (mark 25%); bulk yttria-stabilised zirconia's static permittivity, 21% on 4 values (mark 20%) and 44% on 1 change with doping, which misses; doped tetragonal and cubic films' static permittivity, 41% on 6 values (mark 25%), which misses; yttria-stabilised zirconia's optical permittivity, 9% on 1 value (mark 10%).", "For HfO2 and its alloys alone, the sizes were off by these amounts: static permittivity −31 to +145% (8 values).", "For ZrO2 and its alloys alone, the sizes were off by these amounts: static permittivity −11 to +27% (6 values); optical permittivity +9% (1 value).", "Laboratories differ by up to about half on these permittivities. Stiffnesses, piezoelectric constants, strained films and uncompensated vacancies weren't checked against measurements.", "Against denser k-meshes, in one or two doped cells, the semilocal permittivities, stiffnesses and e33 moved by 0.2% at most, and the shears' e by under 2%, but the one k-point splits tetragonal HfO2's two equal principal values by up to 6%.", "In 16 polar cells VASP, along our DFT code's patterns of shifts, differed on average by 2.9% in the ions' part of ε33, 3.7% in e33 and 0.6% in C33.", "In 3 doped hafnias, the standard deviation between two or three quasi-random arrangements was 0 to 2% in the monoclinic phase's mean static permittivity, 1 to 5% in the polar one's, 18 to 39% in the tetragonal one's and 7 to 43% in e33.", "In 5 doped zirconias, the standard deviation between two or three quasi-random arrangements was 0 to 1% in the monoclinic phase's mean static permittivity, 1 to 10% in the polar one's, 2 to 7% in the tetragonal one's and 3 to 32% in e33."], "phases": {"polar orthorhombic (Pca2₁)": {"mean_static_permittivity": {"r²SCAN+rVV10": 24.3, "r²SCAN": 25.0, "PBEsol": 25.5, "LDA": 24.1}, "static_permittivity_normal_to_the_film": {"r²SCAN+rVV10": 27.1, "r²SCAN": 27.8, "PBEsol": 27.9, "LDA": 26.6}, "static_permittivity_11_22_33": {"r²SCAN+rVV10": [20.8, 24.8, 27.1], "r²SCAN": [21.4, 25.7, 27.8], "PBEsol": [22.0, 26.7, 27.9], "LDA": [20.6, 25.0, 26.6]}, "mean_optical_permittivity": {"r²SCAN+rVV10": 5.0, "r²SCAN": 4.98, "PBEsol": 5.45, "LDA": 5.43}, "e33_C_per_m2": {"r²SCAN+rVV10": -1.33, "r²SCAN": -1.09, "PBEsol": -1.22, "LDA": -1.53}, "e31_C_per_m2": {"r²SCAN+rVV10": -1.07, "r²SCAN": -1.23, "PBEsol": -0.96, "LDA": -0.68}, "e32_C_per_m2": {"r²SCAN+rVV10": -2.0, "r²SCAN": -1.92, "PBEsol": -1.86, "LDA": -1.88}, "e15_C_per_m2": {"r²SCAN+rVV10": -0.14, "r²SCAN": -0.18, "PBEsol": -0.13, "LDA": -0.06}, "e24_C_per_m2": {"r²SCAN+rVV10": 0.7, "r²SCAN": 0.71, "PBEsol": 0.75, "LDA": 0.77}, "d33f_pm_per_V": {"r²SCAN+rVV10": -3.58, "r²SCAN": -2.9, "PBEsol": -3.36, "LDA": -4.08}, "C11_C22_C33_GPa": {"r²SCAN+rVV10": [394, 364, 372], "r²SCAN": [379, 367, 377], "PBEsol": [380, 355, 362], "LDA": [409, 370, 374]}, "C23_C13_C12_GPa": {"r²SCAN+rVV10": [127, 122, 164], "r²SCAN": [128, 116, 157], "PBEsol": [127, 123, 162], "LDA": [132, 138, 180]}, "C44_C55_C66_GPa": {"r²SCAN+rVV10": [86, 87, 122], "r²SCAN": [85, 82, 118], "PBEsol": [80, 82, 116], "LDA": [85, 89, 124]}, "gap_eV": {"r²SCAN+rVV10": 4.01, "r²SCAN": 4.04, "PBEsol": 3.55, "LDA": 3.53, "HSE06": 5.12}, "lattice_constants_A": {"r²SCAN+rVV10": [5.229, 5.015, 5.14], "r²SCAN": [5.244, 5.027, 5.153], "PBEsol": [5.214, 5.005, 5.129], "LDA": [5.17, 4.971, 5.09]}, "what_explains_them_in_r²SCAN+rVV10": {"volume_per_cation_site_A3": 33.7, "density_g_per_cm3": 6.042, "by_element": {"Sr": {"coordination": 6.3, "bond_A": 2.436, "bader_charge_e": 1.59, "mean_born_charge_e": 2.66, "shift_against_O_pm_per_MV_per_cm": 0.93, "shift_against_O_pm_per_percent_of_strain": -2.29}, "Zr": {"coordination": 6.7, "bond_A": 2.136, "bader_charge_e": 2.68, "mean_born_charge_e": 5.35, "shift_against_O_pm_per_MV_per_cm": 0.92, "shift_against_O_pm_per_percent_of_strain": -1.03}, "O": {"coordination": 3.4, "bond_A": 2.136, "bader_charge_e": -1.35, "mean_born_charge_e": -2.67}}, "mean_stress_in_the_plane_GPa": -4.4, "anions'_mean_polar_shift_A": 0.291, "vacancies'_and_guest_anions'_sites": [{"what": "anion vacancy", "bonded_sites": ["Sr", "Zr", "Zr"], "nearest_dopant_A": 2.0}], "effective_polar_frequency_per_cm": 310, "ions'_part_of_the_permittivity_33": {"linear": 22.2, "between fields of ±1 MV/cm": 22.2}, "with_the_ions_clamped": {"e33_C_per_m2": 0.63, "C33_GPa": 418}, "ions'_part_of_e33_C_per_m2": {"linear": -1.95, "between strains of ±0.5%": -1.95}}}, "tetragonal (P4₂/nmc)": {"orientation": "It has its fourfold axis in the film's plane.", "mean_static_permittivity": {"r²SCAN+rVV10": 47.0, "r²SCAN": 56.2, "PBEsol": 50.6, "LDA": 40.1}, "static_permittivity_normal_to_the_film": {"r²SCAN+rVV10": 63.3, "r²SCAN": 78.5, "PBEsol": 68.4, "LDA": 51.0}, "static_permittivity's_principal_values": {"r²SCAN+rVV10": [21.0, 51.0, 69.1], "r²SCAN": [21.3, 58.4, 88.7], "PBEsol": [22.1, 55.4, 74.4], "LDA": [21.9, 45.0, 53.2]}, "mean_optical_permittivity": {"r²SCAN+rVV10": 5.03, "r²SCAN": 5.01, "PBEsol": 5.5, "LDA": 5.5}, "gap_eV": {"r²SCAN+rVV10": 4.39, "r²SCAN": 4.42, "PBEsol": 3.9, "LDA": 3.88, "HSE06": 5.52}, "lattice_constants_A": {"r²SCAN+rVV10": [5.229, 5.015, 5.12], "r²SCAN": [5.244, 5.027, 5.133], "PBEsol": [5.214, 5.005, 5.106], "LDA": [5.17, 4.971, 5.061]}, "share_of_Hf_and_Zr_with_eight_bonds_of_those_that_vacancies_allow": {"r²SCAN+rVV10": 1.0, "r²SCAN": 0.92, "PBEsol": 1.0, "LDA": 1.0}, "what_explains_them_in_r²SCAN+rVV10": {"angles_deg": [89.4, 90.3, 90.0], "volume_per_cation_site_A3": 33.56, "density_g_per_cm3": 6.066, "by_element": {"Sr": {"coordination": 6.8, "bond_A": 2.43, "bader_charge_e": 1.59, "mean_born_charge_e": 2.64, "shift_against_O_pm_per_MV_per_cm": 2.2}, "Zr": {"coordination": 6.6, "bond_A": 2.145, "bader_charge_e": 2.69, "mean_born_charge_e": 5.42, "shift_against_O_pm_per_MV_per_cm": 2.33}, "O": {"coordination": 3.3, "bond_A": 2.148, "bader_charge_e": -1.35, "mean_born_charge_e": -2.71}}, "mean_stress_in_the_plane_GPa": -3.1, "anions'_mean_tetragonal_shift_along_a_b_c_A": [0.26, 0.01, 0.01], "vacancies'_and_guest_anions'_sites": [{"what": "anion vacancy", "bonded_sites": ["Sr", "Zr", "Zr", "Zr"], "nearest_dopant_A": 2.1}], "effective_polar_frequency_per_cm": 211, "ions'_part_of_the_permittivity_33": {"linear": 58.1, "between fields of ±1 MV/cm": 58.1}}}, "monoclinic (P2₁/c)": {"orientation": "It has its long axis (when stress-free) along the film's normal and its twofold axis in the film's plane.", "mean_static_permittivity": {"r²SCAN+rVV10": 19.3, "r²SCAN": 19.7, "PBEsol": 20.1, "LDA": 19.0}, "static_permittivity_normal_to_the_film": {"r²SCAN+rVV10": 16.5, "r²SCAN": 16.8, "PBEsol": 17.0, "LDA": 16.0}, "static_permittivity's_principal_values": {"r²SCAN+rVV10": [16.2, 20.5, 21.3], "r²SCAN": [16.4, 21.2, 21.5], "PBEsol": [16.7, 21.5, 22.2], "LDA": [15.8, 20.0, 21.0]}, "mean_optical_permittivity": {"r²SCAN+rVV10": 4.86, "r²SCAN": 4.82, "PBEsol": 5.27, "LDA": 5.26}, "gap_eV": {"r²SCAN+rVV10": 4.18, "r²SCAN": 4.22, "PBEsol": 3.68, "LDA": 3.65, "HSE06": 5.26}, "lattice_constants_A": {"r²SCAN+rVV10": [5.229, 5.015, 5.33], "r²SCAN": [5.244, 5.027, 5.364], "PBEsol": [5.214, 5.005, 5.339], "LDA": [5.17, 4.971, 5.288]}, "what_explains_them_in_r²SCAN+rVV10": {"angles_deg": [98.0, 90.0, 90.0], "volume_per_cation_site_A3": 34.6, "density_g_per_cm3": 5.885, "by_element": {"Sr": {"coordination": 5.6, "bond_A": 2.394, "bader_charge_e": 1.59, "mean_born_charge_e": 2.7, "shift_against_O_pm_per_MV_per_cm": 0.62}, "Zr": {"coordination": 6.6, "bond_A": 2.129, "bader_charge_e": 2.67, "mean_born_charge_e": 5.28, "shift_against_O_pm_per_MV_per_cm": 0.48}, "O": {"coordination": 3.4, "bond_A": 2.131, "bader_charge_e": -1.34, "mean_born_charge_e": -2.64}}, "mean_stress_in_the_plane_GPa": -5.0, "vacancies'_and_guest_anions'_sites": [{"what": "anion vacancy", "bonded_sites": ["Sr", "Zr", "Zr"], "nearest_dopant_A": 2.1}], "effective_polar_frequency_per_cm": 353, "ions'_part_of_the_permittivity_33": {"linear": 11.8, "between fields of ±1 MV/cm": 11.9}}}}, "changes": {"from": "ZrO2 with Sr on 3.12% of the cation sites and compensating vacancies on 1.56% of the O sites, as a (001) film at 0% biaxial strain", "the polar phase's static permittivity normal to the film": {"r²SCAN+rVV10": -0.5, "r²SCAN": -0.7, "PBEsol": -0.5, "LDA": -0.2, "methods_agree_on_the_sign": "too close to tell"}, "the polar phase's e33, in C/m²": {"r²SCAN+rVV10": 0.27, "r²SCAN": 0.31, "PBEsol": 0.27, "LDA": 0.22, "methods_agree_on_the_sign": "yes"}, "the polar phase's d33 with its plane clamped, in pm/V": {"r²SCAN+rVV10": 0.89, "r²SCAN": 0.95, "PBEsol": 0.91, "LDA": 0.8, "methods_agree_on_the_sign": "yes"}, "the tetragonal phase's static permittivity normal to the film, with its fourfold axis in the film's plane": {"r²SCAN+rVV10": -24.3, "LDA": -8.3, "methods_agree_on_the_sign": "no", "note": "In at least one method the other case's tetragonal cell is far from its pure phase."}, "the monoclinic phase's static permittivity normal to the film, with its long axis (when stress-free) along the film's normal and its twofold axis in the film's plane": {"r²SCAN+rVV10": -0.2, "r²SCAN": -0.3, "PBEsol": -0.3, "LDA": -0.2, "methods_agree_on_the_sign": "too close to tell"}}, "r²SCAN+rVV10_structure_of_the_polar_phase": {"cell_A": [[10.457, 0.0, 0.0], [0.0, 10.03, 0.0], [-0.015, -0.001, 10.28]], "fractional_positions": {"Sr": "0.9999 0.0133 0.0003", "Zr": "0.9817 0.9896 0.5021; 0.0131 0.7593 0.7537; 0.0135 0.7583 0.2500; 0.9843 0.4841 0.9983; 0.9818 0.4948 0.5029; 0.0148 0.2602 0.7429; 0.0098 0.2662 0.2684; 0.7659 0.9881 0.7485; 0.7654 0.9889 0.2491; 0.7390 0.7617 0.0016; 0.7334 0.7593 0.5005; 0.7649 0.4893 0.7514; 0.7644 0.4921 0.2480; 0.7298 0.2561 0.0004; 0.7294 0.2565 0.4990; 0.4828 0.9877 0.0004; 0.4818 0.9882 0.5009; 0.5168 0.7577 0.7509; 0.5154 0.7588 0.2507; 0.4893 0.4946 0.9990; 0.4832 0.4912 0.4980; 0.5166 0.2574 0.7478; 0.5138 0.2574 0.2500; 0.2633 0.9852 0.7537; 0.2628 0.9868 0.2542; 0.2339 0.7556 0.0005; 0.2312 0.7583 0.5012; 0.2653 0.4935 0.7461; 0.2637 0.4911 0.2458; 0.2527 0.2623 0.9878; 0.2361 0.2568 0.4972", "O": "0.8652 0.8517 0.8707; 0.8803 0.8513 0.6238; 0.8673 0.8549 0.3775; 0.8747 0.8427 0.1313; 0.9341 0.5837 0.8200; 0.8142 0.5893 0.5705; 0.9318 0.5871 0.3210; 0.8148 0.5822 0.0648; 0.8683 0.3462 0.8752; 0.8799 0.3549 0.6236; 0.8643 0.3552 0.3776; 0.8868 0.3486 0.1268; 0.9302 0.0892 0.7829; 0.8087 0.0832 0.5536; 0.9380 0.0857 0.3074; 0.8029 0.0949 0.0759; 0.6159 0.8948 0.8766; 0.6299 0.8940 0.6246; 0.6153 0.8938 0.3753; 0.6299 0.8961 0.1252; 0.6832 0.6587 0.8179; 0.5640 0.6602 0.5671; 0.6827 0.6590 0.3189; 0.5673 0.6610 0.0704; 0.6171 0.3948 0.8727; 0.6311 0.3943 0.6240; 0.6151 0.3946 0.3736; 0.6334 0.3929 0.1244; 0.6793 0.1572 0.8190; 0.5625 0.1585 0.5698; 0.6806 0.1602 0.3180; 0.5530 0.1620 0.0666; 0.3699 0.8521 0.8763; 0.3799 0.8540 0.6271; 0.3665 0.8517 0.3768; 0.3841 0.8556 0.1255; 0.4336 0.5904 0.8189; 0.3157 0.5894 0.5683; 0.4310 0.5871 0.3149; 0.3155 0.5836 0.0666; 0.3721 0.3583 0.8679; 0.3830 0.3534 0.6203; 0.3641 0.3548 0.3697; 0.3866 0.3566 0.1206; 0.4236 0.0949 0.8262; 0.3126 0.0885 0.5723; 0.4303 0.0888 0.3212; 0.2927 0.0857 0.0701; 0.1270 0.8819 0.8698; 0.1286 0.8963 0.6248; 0.1155 0.8936 0.3777; 0.1402 0.8775 0.1339; 0.1807 0.6527 0.8217; 0.0655 0.6596 0.5731; 0.1832 0.6562 0.3241; 0.0710 0.6428 0.0783; 0.1219 0.3916 0.8743; 0.1336 0.3933 0.6230; 0.1168 0.3996 0.3756; 0.1304 0.3551 0.1209; 0.1701 0.1502 0.8340; 0.0625 0.1663 0.5565; 0.1797 0.1591 0.3159"}}, "run_times": ["one phase's search with PET-MAD, and its r²SCAN+rVV10 relaxations in our DFT code, 3 runs (95 atoms): 446 to 555 s each on 4 vCPUs (AMD EPYC).", "one phase's search with PET-MAD, and its r²SCAN+rVV10 relaxations in our DFT code, 3 runs (95 atoms): 570 to 1,305 s each on 8 vCPUs (AMD EPYC, Intel Xeon).", "one phase's r²SCAN+rVV10 relaxations in our DFT code as a clamped film, with starts and steps from PET-MAD, 3 runs (95 atoms): 124 to 490 s each on 8 vCPUs (AMD EPYC, Intel Xeon).", "r²SCAN+rVV10 relaxations and responses to fields and strains, for 3 phases, in our DFT code (95 atoms): 4,755 s on 16 vCPUs (Intel Xeon).", "the phases relaxed again in r²SCAN, in our DFT code, with steps from PET-MAD (95 atoms): 219 s on 8 vCPUs (Intel Xeon).", "r²SCAN relaxations and responses to fields and strains, for 3 phases, in our DFT code (95 atoms): 1,265 s on 16 vCPUs (AMD EPYC 9R45).", "the phases relaxed again in PBEsol, in our DFT code, with steps from PET-MAD (95 atoms): 150 s on 8 vCPUs (AMD EPYC).", "PBEsol relaxations and responses to fields and strains, for 3 phases, in our DFT code (95 atoms): 743 s on 16 vCPUs (AMD EPYC 9R45).", "the phases relaxed again in LDA, in our DFT code, with steps from PET-MAD (95 atoms): 166 s on 8 vCPUs (Intel Xeon).", "LDA relaxations and responses to fields and strains, for 3 phases, in our DFT code (95 atoms): 1,679 s on 16 vCPUs (Intel Xeon).", "HSE06 single points in our DFT code, with a search for lower electronic states (95 atoms): 700 s on 16 vCPUs (AMD EPYC)."]}